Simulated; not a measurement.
{"formula": "Ta2Te2Se", "space_group": "C2/m", "property": "band gap", "method": {"name": "HSE06, without phonons or spin–orbit coupling, but for the values that name the coupling", "program": "dft", "known_error": "In our tests HSE06 closed several narrow gaps, of up to 0.3 eV, and an optical one of 0.75 eV. A zero can also be false where the real crystal has a lower symmetry."}, "notes": ["The calculation keeps the crystal's symmetry, so it could miss a gap that needs orbitals or charges to order, or atoms to pair."], "caution": "The crystal's structure or ground state is in some doubt; see the notes after the results.", "structure": {"cell": {"a": 15.159, "b": 3.311, "c": 11.813, "beta": 121.73}, "sites": [["Ta", "4i", 0.0791, 0, 0.1381], ["Ta", "4i", 0.2745, 0, 0.6131], ["Te", "4i", 0.0708, 0, 0.3722], ["Te", "4i", 0.2962, 0, 0.2592], ["Se", "4i", 0.4144, 0, 0.0381]], "relaxed_in": "r²SCAN+rVV10", "starting_structure": "a calculated one from the Open Quantum Materials Database"}, "values": {"band_gap_eV": 0.0, "band_gap_with_spin_orbit_eV": 0.0}, "ground_state": {"method": "r²SCAN+rVV10", "program": "dft", "energy_above_hull_meV_per_atom": 45, "band_gap_eV": 0.0, "band_gap_with_spin_orbit_eV": 0.0, "magnetic_order": "none"}, "notes_on_the_results": {"notes": ["When HSE06 is made self-consistent with spin–orbit coupling, there is still no gap.", "The remaining notes are on the crystal's structure and ground state.", "The crystal lies 45 meV per atom above another structure of this formula, one from OQMD in space group C2/m too but with its atoms arranged differently."]}, "run_times": {"this_property": ["HSE06 single point with band energies (10 atoms, 81 k-points, bands at 9 k-points): 79 s on 16 vCPUs (Intel Xeon).", "HSE06 single point (10 atoms, 81 k-points): 49 s on 16 vCPUs (Intel Xeon).", "r²SCAN+SOC single point with band energies (10 atoms, 120 k-points, with a search for the band edges over many further k-points): 30 s on 16 vCPUs (Intel Xeon).", "HSE06+SOC single point with band energies (10 atoms, 81 k-points, bands at 5 k-points): 5.3 min on 32 vCPUs (Intel Xeon).", "r²SCAN single point (10 atoms, 48 k-points): 16 s on 4 vCPUs (Intel Xeon).", "r²SCAN single point (10 atoms, 400 k-points): 33 s on 16 vCPUs (Intel Xeon).", "r²SCAN single point with band energies (10 atoms, 225 k-points, bands at 261 k-points): 16 s on 16 vCPUs (Intel Xeon).", "Together these used 3.8 vCPU-hours."]}}